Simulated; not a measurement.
{"formula": "AgCrHfS4", "space_group": "P2", "property": "effective masses", "method": {"name": "r²SCAN without spin–orbit coupling or phonons, as the bare bands' conductivity masses, averaged over each edge's carriers at 300 K", "program": "The DFT code and BoltzTraP2 26.3.1", "known_error": "We have no test on magnets, whose masses depend strongly on the functional."}, "notes": ["A carrier's mass is the harmonic mean over directions.", "The distance to the next band is the least at one k-point, among the states within 0.1 eV of the edge.", "The moments are held in their order, which a real crystal may have lost at 300 K. Another order, even of nearly the same energy, can halve or double a heavy mass.", "The remaining notes are on the crystal's structure and ground state.", "r²SCAN can choose the wrong magnetic order, or give one to a crystal that really has none."], "caution": "The crystal's structure or ground state is in some doubt; see the notes after the results.", "structure": {"cell": {"a": 6.168, "b": 7.142, "c": 6.551, "beta": 95.52}, "sites": [["Ag", "1a", 0, 0, 0], ["Ag", "1a", 0, 0.4368, 0], ["Cr", "1b", 0, 0.0279, 0.5], ["Cr", "1d", 0.5, 0.2828, 0.5], ["Hf", "1b", 0, 0.5193, 0.5], ["Hf", "1d", 0.5, 0.7915, 0.5], ["S", "2e", 0.1822, 0.7843, 0.7202], ["S", "2e", 0.1972, 0.2664, 0.7116], ["S", "2e", 0.3055, 0.0431, 0.2918], ["S", "2e", 0.3197, 0.5248, 0.282]], "relaxed_in": "r²SCAN", "starting_structure": "a calculated one from the Alexandria database"}, "values": {"electron_mass_mₑ": 1.2, "electron_masses_by_direction_mₑ": {"at 15° from a": 0.9, "along b": 1.1, "at 15° from the normal to the ab plane": 2.2}, "electron_density_of_states_mass_mₑ": 1.8, "effective_density_of_conduction_states_at_300_K_per_cm3": 5.8e+19, "distance_to_the_next_conduction_band_of_its_spin_eV": 0.05, "hole_mass_mₑ": 0.81, "hole_masses_by_direction_mₑ": {"at 12° from [10−1]": 0.54, "at 16° from [101]": 0.61, "along b": 4.4}, "hole_density_of_states_mass_mₑ": 1.4, "effective_density_of_valence_states_at_300_K_per_cm3": 4.3e+19, "distance_to_the_next_valence_band_of_its_spin_eV": 0.02}, "ground_state": {"method": "r²SCAN", "program": "dft", "energy_above_hull_meV_per_atom": 24, "magnetic_order": "antiferromagnetic"}, "notes_on_the_results": {"notes": ["The magnetic cell is twice as large as the crystal's primitive cell. That folds the bands, so the next band can be the same one, brought from another wavevector.", "The remaining notes are on the crystal's structure and ground state.", "Another structure of this formula, one from the Materials Project in space group Imma, lies 21 meV per atom below the crystal.", "Without a U, the gap in r²SCAN of a compound with moments on an open d shell can be several times too narrow."]}, "run_times": {"this_property": ["r²SCAN single point with band energies, 9 runs (28 atoms, 72 k-points, spin-polarised): from 1.8 min (bands at 1 k-point) to 8.9 min (bands at 184 k-points) on 16 vCPUs (Intel Xeon), summing to 53 min.", "BoltzTraP2, band interpolation and Boltzmann transport (28 atoms, 16 bands, 698 irreducible k-points): 22 s on 4 vCPUs (Intel Xeon).", "Together these used 14 vCPU-hours."]}}